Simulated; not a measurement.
{"step": "NH3* + Br* → NH2* + HBr*", "covered_by": "Br*, 7 in the cell, or 6.2 a nm²", "face": "Mo(110)", "about": "Part of a network of reactions for the thermal atomic layer deposition of Mo on itself. The slab was cut from the crystal at rev-vdW-DF2's lattice (a = 3.149 Å), and is 6.7 Å thick, with its lowest 50% of atoms held. In rev-vdW-DF2's tests of this slab with Cl, CO and an adatom, a finer k-mesh than the energies' moved an energy of adsorption by up to 0.03 eV (1.5%), a wider cell (where the site was the same) by 0.02 eV (0.8%), and more held layers by 0.02 eV (0.9%), where the percentages are of those energies' mean size. ", "method": "Plane-wave PAW DFT in our DFT code. rev-vdW-DF2 made the structures and vibrations, from starts that learned potentials proposed, and r²SCAN+rVV10, optB88-vdW and RPBE are single points on those structures. optB88-vdW is close kin to rev-vdW-DF2, so their agreement shows little. RPBE has no dispersion, so it binds large fragments too weakly, to the slab and to each other. A star marks what is adsorbed. Energies are electronic, with no zero-point energy unless they say so. PET-MAD ran with D3 dispersion. The slab is Mo64, with its lowest 32 atoms held, in a cell of 1.12 nm² by 25 Å, with a dipole correction. Its k-mesh is 2×2 shifted for structures and 3×3 for energies, which are extrapolated from a Gaussian smearing of 0.2 eV. Each energy had a search for lower electronic states. rev-vdW-DF2's also tested for a magnet, and the other methods have spin only where it found one. In a bond or a structure the slab's atoms are marked (s) and the layer's (l), and z is from the slab's highest atom under the layer alone. Atoms count as bonded within 1.22 times the sum of their covalent radii plus 0.1 Å, and hollows of different stacking aren't told apart. Wavenumbers are with the slab held still, so by the reduced mass the stretch of a bond to one of its atoms is too low, by up to about half where that atom is much the lighter. The layer is held still too, so the stretch of a heavy atom's bond to one of its light atoms can be several times too low. The layer's copies are spectators, and whatever the equation names is added to them. Every structure has that same count, which stay whole on the slab but are arranged anew, and its energy is taken against the layer alone, as its own search arranged it, which needn't be the lowest way. What is added can squeeze the spectators into the rest of a small cell, which can cost more than on a wide face at this coverage. Only a metal atom that is added, bare or in a complex, may bond to spectators, and not if one of its ligands is their like. Any other bond to one counts as another species, and so as another step. Whether such a layer would form, or last at a process's temperature, isn't tested here. Each reactant and product is at its lowest found, in a cell of its own with the whole layer.", "the_layer_alone_in_rev-vdW-DF2": {"copies_by_their_bonds": {"Br to 3 Mo": 6, "Br to 4 Mo": 1}}, "search": "The learned potential PET-MAD began 18 scans and 40 guesses with the bonds half made, tried tops in 32 further arrangements of the spectators, and refined the lowest. DFT tried 2 of its lowest paths, and a lower one may exist. Moves between sites, of the spectators too, are taken to be faster than the step.", "known_errors": ["Against 15 barriers of small molecules on Ru, Rh, Ir and NiAl, derived from measurements (three are those of functionals that match molecular beams, one of them RPBE), the mean absolute error was 0.41 eV (46% of the mean size) in rev-vdW-DF2, 0.50 (55%) in r²SCAN+rVV10, 0.35 (39%) in optB88-vdW and 0.16 (18%) in RPBE. On average rev-vdW-DF2 put the 7 from the gas 0.56 eV (77%) too low, the 5 splittings on the surface 0.29 eV (31%) too low and the 3 recombinations 0.28 eV (22%) too high. In rev-vdW-DF2, 29 differences between them of over 0.2 eV (0.87 on average) were 58% off, and 86% had the right sign. So rev-vdW-DF2 missed our pass mark (0.2 eV and 25%, with differences under 50% off and 85% right in sign). RPBE met it. Trends between faces are barely tested. No measured case had a halogen, a precursor or a large ligand, or was on Mo or a silicide.", "That check is of clean faces. Among spectators only two values were checked, water's binding among O on Ru and CO's barrier to burning among O on Rh (with 0.44 of a layer, against the measured 0.5), and the mean absolute error was 0.18 eV (20% of the mean size) in rev-vdW-DF2, 0.33 (37%) in r²SCAN+rVV10, 0.18 (21%) in optB88-vdW and 0.27 (30%) in RPBE. These are too few for a pass.", "A lower arrangement may exist. A fragment that is no step's reactant has seldom had such a start.", "Of 161 random states and tops on covered faces, a search twice as long from another seed found one lower by over 0.1 eV for 29 (18%), by 1.12 eV at most, and only a higher one for 25. It found one for 1 of the 2 that had none.", "In 14 random cases with no spin in the narrower cells, VASP's r²SCAN+rVV10 gave the saddles' heights over their two ends within 0.008 eV of this program's on average (1.0% of their mean size), and 0.04 eV at worst."], "outcome": "The top is a saddle that was converged on DFT's forces, with a negative curvature along its mode. DFT relaxations from its two sides gave the structures before and after it. Those could stop at 0.05 eV/Å, so either may be a shelf and no true minimum.", "top_above_the_reactants_eV": {"covered": {"rev-vdW-DF2": 2.19, "r²SCAN+rVV10": 2.33, "optB88-vdW": 2.22, "RPBE": 1.96, "range": "0.37 eV, 17% of their mean size (0.14 eV without RPBE)"}}, "top_above_the_products_eV": {"covered": {"rev-vdW-DF2": 0.58, "r²SCAN+rVV10": 0.57, "optB88-vdW": 0.6, "RPBE": 0.32, "range": "0.28 eV, 54% of their mean size (0.03 eV without RPBE)"}}, "reaction_energy_eV": {"covered": {"rev-vdW-DF2": 1.62, "r²SCAN+rVV10": 1.76, "optB88-vdW": 1.62, "RPBE": 1.64, "range": "0.14 eV, 8% of their mean size (0.14 eV without RPBE)", "signs": "agree"}, "clean": {"rev-vdW-DF2": 1.73, "r²SCAN+rVV10": 1.87, "optB88-vdW": 1.74, "RPBE": 1.83}}, "rates": {"about": "By transition-state theory, at kT/h over the highest in free energy of the top and the two sides, with no tunnelling, diffusion or count of equivalent paths. Where two fragments meet, a constant is per site, and is to be multiplied by both coverages. The adsorbate's atoms vibrate harmonically on a rigid slab, with imaginary modes and those under 50 cm⁻¹ raised to that, which understates the entropy of what is loosely bound. They leave out the layer's own vibrations and the entropy of its arrangements.", "°C": [200, 300, 400], "forward": {"rev-vdW-DF2_zero_point_change_to_the_top_eV": -0.18, "rev-vdW-DF2_prefactor_over_the_top_at_300_°C_per_s": "8.6e+12", "log10_rate_constant_per_s": {"rev-vdW-DF2": [-8.5, -4.7, -2.1], "r²SCAN+rVV10": [-10.0, -5.9, -3.1], "optB88-vdW": [-8.8, -5.0, -2.3], "RPBE": [-6.1, -2.7, -0.4], "range": [3.9, 3.2, 2.7], "range_without_RPBE": [1.5, 1.2, 1.0]}}, "backward": {"rev-vdW-DF2_zero_point_change_to_the_top_eV": -0.03, "rev-vdW-DF2_prefactor_over_the_top_at_300_°C_per_s": "1.1e+13", "log10_rate_constant_per_s": {"rev-vdW-DF2": [7.2, 8.3, 9.0], "r²SCAN+rVV10": [7.3, 8.3, 9.1], "optB88-vdW": [7.0, 8.1, 8.8], "RPBE": [9.9, 10.5, 10.9], "range": [2.9, 2.4, 2.1], "range_without_RPBE": [0.3, 0.2, 0.3]}}}, "in_rev-vdW-DF2": {"apart": {"NH3*": "N to 1 Mo", "Br*": "Br to 3 Mo", "HBr*": "Br to 1 Mo", "NH2*": "N to 2 Mo"}, "along_the_path": {"before": {"eV_against_the_top_on_the_structures_mesh": -0.22, "parting_N1–H2_Å": 1.07, "forming_H2–Br5_Å": 2.16, "bonded": "N to 1 Mo"}, "top": {"eV_against_the_top_on_the_structures_mesh": 0.0, "parting_N1–H2_Å": 1.31, "forming_H2–Br5_Å": 1.72, "bonded": "N to 2 Mo"}, "after": {"eV_against_the_top_on_the_structures_mesh": -0.35, "parting_N1–H2_Å": 3.46, "forming_H2–Br5_Å": 1.45, "bonded": "N to 2 Mo"}}, "at_the_top": {"bonds_to_the_slab_Å": {"N1–Mo(s)": [2.25, 2.43]}, "own_bonds_Å": {"N1–H2": 1.31, "N1–H3": 1.03, "N1–H4": 1.03, "H2–Br5": 1.72}, "bader_charge_e": -0.59, "bader_charges_e": {"N1": -1.17, "H2": 0.35, "H3": 0.38, "H4": 0.37, "Br5": -0.52}, "work_function_eV": {"the_layer_alone": 4.38, "with_it": 5.21}, "wavenumbers_cm-1": "613i 25 58 77 190 274 453 524 686 722 1266 1281 1474 3275 3364", "to_the_nearest_spectators_Å": ["H3–Br(l) 2.67", "N1–Br(l) 3.38", "H4–Br(l) 3.46"], "structure_Å": "N1 0.00 0.00 1.85; H2 0.96 0.14 2.72; H3 -0.37 -0.85 2.29; H4 -0.53 0.80 2.21; Br5 1.81 0.31 4.20; Mo(s) -1.55 -0.07 -0.02; Mo(s) 1.08 -0.06 -0.12; Br(l) 0.35 -3.41 2.03; Br(l) -3.29 -0.78 2.03; Br(l) 0.38 4.14 2.00"}}, "run_times": ["a search for a fragment's layers with the learned potential PET-MAD (78 atoms): 1,186 s on 16 vCPUs (AMD EPYC).", "anneals by molecular dynamics, and relaxations with a learned potential, and not DFT (71 atoms): 87 s on one shared H100.", "relaxations with a learned potential, and not DFT (71 atoms): 1 s on one shared H100.", "rev-vdW-DF2 relaxation of a slab in our DFT code, 5 runs (71 atoms): 37 to 54 s each on 16 vCPUs (AMD EPYC).", "rev-vdW-DF2 single point on a slab in our DFT code, with a search for lower electronic states, 4 runs (71 to 76 atoms): 45 to 309 s each on 16 vCPUs (AMD EPYC).", "a search for a fragment's poses with the learned potential PET-MAD (68 atoms): 48 s on 16 vCPUs (AMD EPYC).", "a search for a step's saddles with the learned potential PET-MAD, 2 runs (69 to 76 atoms): 823 to 1,271 s each on 16 vCPUs (AMD EPYC).", "a search for a fragment's poses among spectators with the learned potential PET-MAD (75 atoms): 145 s on 16 vCPUs (Intel Xeon).", "rev-vdW-DF2 search for a saddle and its ends in our DFT code, with the learned potential PET-MAD choosing the steps (76 atoms): 1,954 s on 16 vCPUs (Intel Xeon).", "r²SCAN+rVV10 single point on a slab in our DFT code, with a search for lower electronic states, 2 runs (71 to 76 atoms): 132 to 154 s each on 16 vCPUs (AMD EPYC).", "optB88-vdW single point on a slab in our DFT code, with a search for lower electronic states, 2 runs (71 to 76 atoms): 72 to 116 s each on 16 vCPUs (Intel Xeon).", "RPBE single point on a slab in our DFT code, with a search for lower electronic states, 2 runs (71 to 76 atoms): 45 to 46 s each on 16 vCPUs (AMD EPYC).", "rev-vdW-DF2 force constants of an adsorbate by finite differences in our DFT code (76 atoms): 981 s on 16 vCPUs (Intel Xeon)."]}